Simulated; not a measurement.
{"formula": "InAlAs2", "space_group": "R3m", "property": "point defect", "of": {"defect": "Si on Al's site"}, "method": {"name": "r²SCAN+rVV10 supercell at one k-point, searched from several starting structures in PBEsol, corrected for its size, and set against HSE06's band edges", "program": "VASP 6.6.1, with our DFT code for the band edges and the permittivity, and pydefect 0.10.1 for the correction", "known_error": "Twenty donors' levels were 0.15 eV from measured ones on average, but the seven deeper than 0.1 eV were 0.4 off and the worst 1.4; formation energies were 0.5 eV off for Schottky and Frenkel pairs, nearly all in halides, and a like calculation of neutral oxygen vacancies was 0.8 eV off."}, "notes": ["Charges from +1 to −3 were calculated, in a supercell of 48 atoms whose images lie 11.0 Å apart. There, at one mean-value k-point, away from Γ, VASP relaxed 19 defect structures with PBEsol, and then, with r²SCAN+rVV10, the best at each charge that the defect held. A relaxation stops, often at its first step in the second functional, once it is predicted to gain under 4 meV more in the first or 8 meV in the second, and that gain is counted. One that runs out of steps may have up to 50 meV left. The size correction (after Kumagai and Oba) uses a static permittivity of 12.2.", "Only the nearest neighbours are listed, so longer bonds may be left out."], "caution": "Some of these results are doubtful; see the notes after them.", "values": {"host_band_gap_eV": 1.38, "stable_charges": [1, 0], "transition_levels": [{"charges": "+1/0", "above_valence_band_eV": 1.37, "below_conduction_band_eV": 0.01, "kind": "shallow donor"}], "formation_energy_with_fermi_level_at_valence_band_top_eV": {"+1": -0.13, "0": 1.25, "-1": 2.96}, "formation_energy_with_fermi_level_in_mid_gap_eV": 0.56, "growth_for_these_energies": {"favours_the_defect": "most", "chemical_potentials_from_elements_at_0_K_eV": {"Si": 0.0, "Al": -0.99}, "in_equilibrium_with": ["the phases into which the crystal would decompose, in its place", "solid InAs from the Materials Project", "solid SiAs (structure by analogy)"]}}, "structure": {"cell": {"a": 4.149, "c": 20.368}, "sites": [["In", "3a", 0, 0, 0], ["Al", "3a", 0, 0, 0.4989], ["As", "3a", 0, 0, 0.1293], ["As", "3a", 0, 0, 0.6186]], "relaxed_in": "r²SCAN+rVV10", "starting_structure": "a guess, made by putting other elements into another crystal's structure, and relaxing or resizing it with learned potentials"}, "ground_state": {"method": "r²SCAN+rVV10", "program": "our DFT code", "energy_above_hull_meV_per_atom": 25, "magnetic_order": "none"}, "notes_on_the_results": {"notes": ["Aligned by the mean electrostatic potential, HSE06's valence-band top lies 0.18 eV below r²SCAN+rVV10's, and its conduction-band bottom 0.11 eV above r²SCAN+rVV10's, whose gap is 1.09 eV with the supercell's settings. Unless it is said below, a deep level stays put while those edges move, so its depth changes by that edge's shift.", "The level (+1/0) is shallow: no deeper state of its electron was found by a search that began in PBEsol, and a hydrogen-like model with a calculated band mass of 0.097 free-electron masses binds it by under 0.01 eV. No negative state was found to be stable in the gap (though the crossing (+1/−1) lies only 0.16 eV inside the conduction band).", "At a charge of +1, it has 4 As at 2.36 to 2.45 Å, where Al had 4 As at 2.44 to 2.51 Å.", "At a charge of −1 it or the atoms near it can rearrange, but the best such structure that was found misses being stable by 0.34 eV where it comes nearest: it has 3 As at 2.41 to 2.46 Å, where Al had 4 As at 2.44 to 2.51 Å (of which 1 As is now 3.86 Å away), and lies 1.5 Å off the site.", "These energies put the crystal 24 meV per atom above its competing phases of other formulas, which is within the functional's error, so it is taken as level with them, which narrows the chemical potentials' range or fixes them.", "With the Fermi level at the valence-band top, the formation energy is 5.31 eV at a charge of −2 and 7.39 eV at −3. By these runs those charges are never stable, and in a larger cell the defect may not keep them.", "With the Fermi level less than 0.13 eV above the valence-band top its energy is below zero, so it would form until it had pushed the Fermi level back.", "The remaining notes are on the crystal's structure and ground state.", "The crystal lies 25 meV per atom above another structure of this formula, one from Alexandria in space group I-42d.", "At its size, the gap in r²SCAN+rVV10 is typically 20 to 40% too narrow, by our tests, and can be under half the real one."]}, "run_times": {"this_property": ["Our DFT code, r²SCAN single point, 2 runs (4 atoms): 5 s (108 k-points) and 5 s (392 k-points) on 4 vCPUs (AMD EPYC).", "Our DFT code, r²SCAN single point with band energies, 3 runs (4 atoms): from 5 s (108 k-points, bands at 68 k-points) to 6 s (196 k-points, bands at 4 k-points) on 4 vCPUs (AMD EPYC), summing to 17 s.", "Our DFT code, HSE06 single point with band energies (4 atoms, 196 k-points, bands at 1 k-point): 26 s on 16 vCPUs (AMD EPYC).", "Our DFT code, r²SCAN DFPT Γ-point phonons, permittivity and Born charges with their ground state (4 atoms, 256 k-points, 1,372-point k-mesh for the density and further k-points of its own for the field's response): 38 s on 16 vCPUs (AMD EPYC).", "pydefect, finite-size charge corrections, 20 runs: 2 s each on 4 vCPUs (Intel Xeon), summing to 40 s.", "Its runs, timed or not, include those on the perfect crystal, and any on an element, but not those behind its hull of competing phases."]}}